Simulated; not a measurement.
{"formula": "BaS", "space_group": "Fm-3m", "property": "the elastic constants, and the bulk, shear and Young's moduli, in a hybrid", "method": {"name": "small strains in a hybrid, starting from the crystal as relaxed in r²SCANh", "program": "dft", "run_in": "r²SCANh", "as_run": ["The DFT code strained the relaxed crystal in r²SCANh. Its stresses are corrected for a coarse k-mesh by runs of r²SCAN."], "in_general": "The crystal is strained slightly along each independent direction, in the hybrid that relaxed it and its own magnetic order. Each cell's atoms are relaxed on a coarse k-mesh, and r²SCAN's change of stress on a fine one corrects for that, except in a magnetic or correlated insulator, or where a strain nearly closes r²SCAN's gap. The moduli are Hill's means at 0 K. The DFT code relaxes the crystal and each strained cell's atoms, and gives the stresses. Our own scripts combine them and fit the constants."}, "notes": ["The DFT code strained the relaxed crystal in r²SCANh. Its stresses are corrected for a coarse k-mesh by runs of r²SCAN."], "structure": {"cell": {"a": 6.425}, "sites": [["Ba", "4a", 0, 0, 0], ["S", "4b", 0.5, 0.5, 0.5]], "relaxed_in": "r²SCANh", "starting_structure": "a measured one from the Crystallography Open Database"}, "values": {"bulk_modulus_in_GPa": 45, "shear_modulus_in_GPa": 26, "Young's_modulus_in_GPa": 66}, "notes_on_the_results": {"notes": ["Elastic constants in GPa (atoms relaxed under strains of about 1%): C₁₁ = 98.6, C₁₂ = 17.7, C₄₄ = 19.5.", "A polycrystal, by Hill's mean: bulk modulus 44.7 GPa, shear modulus 26.2 GPa, Young's modulus 65.8 GPa, Poisson's ratio 0.25.", "Held at the hybrid's lattice and not its own, and with its atoms relaxed, r²SCAN gives a bulk modulus of 44.6 GPa and a shear modulus of 25.9 GPa."]}, "run_times": {"this_calculation": ["r²SCAN relaxation in a fixed cell for the elastic constants, 3 runs (2 atoms, 7×7×7 k-mesh, 1 step): 2 to 3 s each on 4 vCPUs (AMD EPYC), summing to 8 s.", "r²SCANh relaxation in a fixed cell for the elastic constants, 2 runs (2 atoms, 4×4×4 k-mesh, 1 step): 9 to 11 s each on 16 vCPUs (AMD EPYC).", "r²SCAN single point for the elastic constants, 4 runs (2 atoms): from 1 s (4×4×4 k-mesh) to 2 s (7×7×7 k-mesh) on 4 vCPUs (AMD EPYC), summing to 6 s.", "Together these used 6.3 vCPU-minutes."]}}